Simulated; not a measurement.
{"formula": "CuAlCl4", "space_group": "P-42c", "property": "elastic stiffness", "method": {"name": "r²SCAN, from the stresses under strains of about 1% with the atoms relaxed, at 0 K", "program": "dft", "known_error": "In our tests of r²SCAN on semiconductors and insulators without moments, the bulk modulus was typically 6% from the measured one (167 crystals), and the shear modulus 4%, mostly too high (57)."}, "notes": ["The constants are the independent ones, in Voigt's notation, with x along a and y in the plane of a and b.", "The first three moduli are a polycrystal's, as Hill's means of Reuss's and Voigt's bounds, and they give the sound speeds and the Debye temperature. The hydrostatic bulk modulus is a single crystal's, in the limit of zero pressure. The minimum conductivity is Cahill's estimate of what vibrations alone would carry in the same solid fully disordered, at high temperature, and isn't the crystal's.", "An elastically stable crystal can still have unstable vibrations.", "The remaining notes are on the crystal's structure and ground state.", "r²SCAN puts Cu's and Ag's filled d levels too high, so such a compound's gap is typically 1 to 2 eV too narrow, and can close."], "structure": {"cell": {"a": 5.432, "c": 10.016}, "sites": [["Cu", "2e", 0, 0, 0], ["Al", "2b", 0.5, 0, 0.25], ["Cl", "8n", 0.2329, 0.2711, 0.6278]], "relaxed_in": "r²SCAN", "starting_structure": "a calculated one from the Materials Project"}, "values": {"bulk_modulus_GPa": 14.9, "shear_modulus_GPa": 7.9, "young_modulus_GPa": 20.1, "poisson_ratio": 0.28, "elastically_stable": true, "elastic_constants_GPa": {"C11": 21.0, "C12": 6.6, "C13": 14.8, "C33": 29.8, "C44": 12.9, "C66": 5.9}, "density_g_per_cm3": 2.61, "hydrostatic_bulk_modulus_GPa": 13.7, "bulk_modulus_bounds_GPa": [13.7, 16.0], "shear_modulus_bounds_GPa": [7.0, 8.7], "universal_anisotropy_index": 1.4, "bulk_over_shear_modulus": 1.89, "young_moduli_along_x_y_z_GPa": [13.6, 13.6, 13.9], "linear_compressibilities_along_x_y_z_per_TPa": [39.0, 39.0, -5.2], "longitudinal_sound_speed_km_per_s": 3.12, "transverse_sound_speed_km_per_s": 1.74, "mean_sound_speed_km_per_s": 1.93, "debye_temperature_K": 198, "minimum_lattice_thermal_conductivity_W_per_m_K": 0.43}, "ground_state": {"method": "r²SCAN", "program": "dft", "energy_above_hull_meV_per_atom": 0, "magnetic_order": "none"}, "run_times": {"this_property": ["r²SCAN relaxation in a fixed cell for the elastic constants, 5 runs (12 atoms, 64 k-points): from 9 s (1 step) to 56 s (5 steps) on 4 vCPUs, summing to 3.0 min."]}}